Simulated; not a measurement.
{"molecule": "Ru(allyl)I", "what": "The cross section and rate for the ionisation of (allyl)iodoruthenium by electrons, with its polarisability, in the gas", "formula": "C3H5IRu", "ligands": {"allyl": "allyl"}, "about": "Each species is calculated as one molecule in vacuum, in its lowest form found. Molecules are chosen to fill series, and some have never been made.", "series": ["The ions of Ru(allyl)X, in the gas", "The ions of Ru(allyl)₂₋ₙIₙ, in the gas", "The ions of Ru(allyl)I(CO)ₙ, in the gas"], "method": {"structure": "The lowest form found of the neutral, a triplet, from starts that the learned potential OrbMol-v2 proposed. It was relaxed in ωB97X-D3(BJ), in PySCF.", "cross_section": "The binary-encounter-Bethe (BEB) model of Kim and Rudd (Phys. Rev. A 50, 3954), a formula with no fitted constant, on the binding and kinetic energies of Hartree–Fock orbitals from PySCF 2.15.1. Those are in def2-TZVP. The level with the largest share (69%) of the orbital that ωB97X-D3(BJ)'s ion lacks is moved to ωB97M-V's vertical ionisation energy, as is any that lies above that, and the others keep Hartree–Fock's energies, which are often too deep. The rates depend strongly on those levels, so they're rougher than the peak. It's the total over all the ions that a collision gives, but leaves out excitation followed by autoionisation. Orbitals of like energies are listed together. Atoms beyond Ne have that basis uncontracted, and SBKJC core potentials, after Huo and Kim (Chem. Phys. Lett. 319, 576). Ionisation from those cores is left out.", "on_G₀W₀'s_levels": "The same sum, on ωB97X-D3(BJ)'s orbitals in that basis, with their binding energies from PySCF's G₀W₀ (density-fitted, by analytic continuation), and with no level moved. Each estimates a band of the photoelectron spectrum, without spin–orbit coupling, though beyond about 20 eV a real band often breaks up into satellites. Levels that DFT puts deeper than 40 eV only keep DFT's energies, and are marked so. A level's make-up is Löwdin's, in the free atoms' orbitals. Each spin has levels of its own, which only roughly stand for the ion's multiplets.", "dipole_and_polarisability": "ωB97M-V without its VV10 term, in PySCF, with all electrons in x2c-TZVPPall and diffuse functions. The polarisability is the electronic part alone, from the dipole in small static fields."}, "checks_against_measurements": ["On 1 measured peak cross section of a transition metal's compound, BEB on Hartree–Fock's levels is off by 0.30 Å² (2.0%), but that is too few to judge. BEB on G₀W₀'s levels is off by 9.7%.", "The rates, and the cross sections away from the peak, aren't checked.", "On 23 measured first photoelectron bands of transition metals' compounds (mostly closed shells), G₀W₀ is off by a mean of 0.25 eV (2.6%) and at most 0.7 eV, which passes the limit of 5% that was set beforehand. Their deeper levels aren't checked.", "On 16 measured polarisabilities (of hydrides, halides, three metallocenes and OsO4), ωB97M-V is off by a mean of 0.31 Å³ (3.6%), which passes the limit of 6% that was set beforehand, as do its trends. It had no case like this one, so this counts as unchecked."], "vertical_ionisation_energy_eV": {"ωB97M-V": 8.06, "PBE0-D3(BJ)": 7.87, "r²SCAN-D4": 7.73, "B2GP-PLYP-D3(BJ)": 8.07, "CCSD(T)": 7.98}, "Hartree–Fock_orbitals_[binding_eV,kinetic_eV,electrons]": [[8.6, 23.9, 1, "moved to the ionisation energy"], [8.7, 17.9, 1], [8.9, 14.9, 1], [9.1, 13.0, 1], [9.3, 22.6, 1], [9.5, 28.6, 1], [11.1, 57.3, 1], [11.3, 45.1, 1], [11.4, 37.4, 2], [12.4, 51.9, 1], [12.4, 65.7, 1], [12.9, 59.4, 1], [13.4, 68.3, 1], [13.5, 30.4, 1], [13.6, 45.5, 1], [15.5, 33.6, 2], [16.1, 29.9, 1], [16.3, 33.3, 1], [17.3, 31.8, 2], [19.1, 28.5, 2], [22.0, 32.8, 2], [22.7, 11.2, 2], [25.7, 38.0, 1], [26.5, 38.9, 1], [30.6, 40.3, 2], [57.8, 60.1, 3], [63.0, 59.6, 3], [85.6, 37.3, 1], [89.8, 37.0, 1], [306.9, 435.9, 6]], "BEB_cross_section_Å²": {"10 eV": 0.796, "12 eV": 2.28, "15 eV": 4.79, "20 eV": 8.56, "30 eV": 13.5, "50 eV": 17.1, "70 eV": 17.5, "100 eV": 16.7, "200 eV": 13.0, "500 eV": 7.53, "1000 eV": 4.55}, "its_peak": {"eV": 66, "Å²": 17.6}, "BEB_rate_coefficient_for_Maxwellian_electrons_m³_per_s": {"kT = 2 eV": {"value": 1.1e-15, "with_the_methods'_highest_and_lowest_ionisation_energies": [1.1e-15, 1.2e-15]}, "kT = 3 eV": {"value": 6.8e-15, "with_the_methods'_highest_and_lowest_ionisation_energies": [6.7e-15, 7e-15]}, "kT = 5 eV": {"value": 3.4e-14, "with_the_methods'_highest_and_lowest_ionisation_energies": [3.4e-14, 3.5e-14]}, "kT = 10 eV": {"value": 1.5e-13, "with_the_methods'_highest_and_lowest_ionisation_energies": [1.5e-13, 1.5e-13]}}, "on_G₀W₀'s_levels": {"G₀W₀_levels_[binding_eV,kinetic_eV,electrons,make-up]": [[8.0, 32.8, 1, "64% I 5p, 28% Ru 4d"], [8.4, 26.2, 1, "80% I 5p"], [8.7, 47.5, 1, "59% Ru 4d, 28% I 5p"], [8.8, 22.0, 1, "74% I 5p"], [8.8, 26.7, 1, "63% I 5p"], [8.9, 15.2, 1, "88% I 5p"], [9.5, 36.7, 1, "48% I 5p, 46% Ru 4d"], [9.7, 60.7, 1, "83% Ru 4d"], [10.1, 39.2, 1, "48% Ru 4d, 38% I 5p"], [10.3, 44.5, 1, "53% Ru 4d, 25% I 5p"], [10.4, 65.7, 1, "91% Ru 4d"], [10.6, 50.2, 1, "69% Ru 4d"], [10.8, 42.3, 1, "51% C 2p, 42% Ru 4d"], [11.2, 46.4, 1, "50% Ru 4d, 42% C 2p"], [12.3, 31.0, 1, "74% C 2p"], [12.4, 34.3, 1, "63% C 2p"], [14.2, 34.1, 2, "64% C 2p, 30% H 1s"], [14.7, 31.3, 2, "57% C 2p, 28% H 1s"], [15.7, 31.8, 2, "68% C 2p, 24% H 1s"], [17.3, 28.7, 2, "61% C 2p, 26% H 1s"], [19.6, 33.5, 2, "35% C 2p, 32% H 1s"], [19.7, 11.2, 2, "92% I 5s"], [22.7, 39.3, 2, "48% C 2s, 23% H 1s"], [26.1, 41.0, 2, "64% C 2s"], [52.6, 60.3, 3, "99% Ru 4p", "DFT's"], [54.5, 60.2, 3, "99% Ru 4p", "DFT's"], [76.3, 37.5, 1, "97% Ru 4s", "DFT's"], [77.8, 37.5, 1, "97% Ru 4s", "DFT's"], [280.7, 435.5, 6, "99% C 1s", "DFT's"]], "BEB_cross_section_Å²": {"10 eV": 0.958, "12 eV": 2.86, "15 eV": 5.83, "20 eV": 10.2, "30 eV": 15.9, "50 eV": 19.8, "70 eV": 20.2, "100 eV": 19.1, "200 eV": 14.8, "500 eV": 8.52, "1000 eV": 5.13}, "its_peak": {"eV": 65, "Å²": 20.2}, "BEB_rate_coefficient_for_Maxwellian_electrons_m³_per_s": {"kT = 2 eV": 1.3e-15, "kT = 3 eV": 8.2e-15, "kT = 5 eV": 4.1e-14, "kT = 10 eV": 1.7e-13}, "agreement": "Its first level, at 8.05 eV, is 1% below ωB97M-V's vertical ionisation energy without its spin–orbit shift. Its peak is 15% above that on Hartree–Fock's levels, and its rate at kT = 3 eV is 22% above theirs."}, "in_ωB97M-V": {"dipole_moment_D": 5.04, "mean_polarisability_Å³": 16.8}, "atoms_in_ωB97X-D3(BJ)_Å": "Ru 0.000 0.000 0.000; C 0.124 1.747 1.172; C 0.420 2.053 -0.179; C 1.465 1.298 -0.768; H 0.935 1.566 1.875; H -0.790 2.133 1.612; H -0.282 2.610 -0.792; H 2.370 1.092 -0.199; H 1.597 1.335 -1.845; I -0.526 -2.519 0.113", "run_times": ["ωB97X-D3(BJ) relaxations of a neutral species, with its vibrations, and its single points in four functionals and with spin–orbit coupling, and its ions at that structure, its Hartree–Fock orbitals and its dipole in small fields, in PySCF (10 atoms): 1,760 s on 8 vCPUs (AMD EPYC).", "ωB97X-D3(BJ) single points of a neutral and its cation, with the neutral's Hartree–Fock orbitals and G0W0 levels, in PySCF (10 atoms): 149 s on 4 vCPUs (Intel Xeon)."]}